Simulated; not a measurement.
{"formula": "Ti6Si2P", "space_group": "P-62m", "property": "surface energy and work function", "of": {"face": "(0 0 0 1)", "terminations": ["Ti3Si2, with Ti3P at 1.73 Å beneath it as cut", "Ti3P, with Ti3Si2 at 1.73 Å beneath it as cut"]}, "method": {"name": "r²SCAN on a slab", "program": "dft", "known_error": "In our r²SCAN tests, work functions were 0.2 eV too low on average and up to 0.7 (37 faces of 16 crystals), and five elements' mean surface energies within 21% of measurement; compounds' are untested."}, "notes": ["The surface stress is rough: in our test on one face of a metal, it went from 0.8 to 1.9 N/m with the mesh and the thickness.", "The cut breaks 37.7 Ti–Ti (2.91 to 3.46 Å), 15.1 Ti–Si (2.70 Å) and 7.5 Ti–P (2.44 Å) bonds per nm², for the two new faces together.", "The slab's two sides differ, so its energy and stress are their means, and any pair of numbers is in the order of the terminations.", "The slab is bare and stoichiometric. A learned potential (PET-OMat) chose its cut and starting positions, from which r²SCAN relaxed it, with its middle held. A reconstruction may have been missed, and no other thickness was tried."], "values": {"mean_surface_energy_J_per_m2": 2.31, "work_function_eV": [3.91, 2.83], "mean_tensile_surface_stress_averaged_over_directions_N_per_m": 1.3, "outer_atoms_move_out_from_slab_middle_A": [{"Ti": 0.02, "Si": -0.11}, {"Ti": -0.24, "P": 0.09}]}, "structure": {"cell": {"a": 6.777, "c": 3.46}, "sites": [["Ti", "3f", 0.2542, 0, 0], ["Ti", "3g", 0.5987, 0, 0.5], ["Si", "2c", "1/3", "2/3", 0], ["P", "1b", 0, 0, 0.5]], "relaxed_in": "r²SCAN", "starting_structure": "a calculated one, made by putting other elements into a structure from the Materials Project or the Crystallography Open Database and relaxing it with the learned potential PET-OMat", "slab": {"atoms": 27, "thickness_A": 10.4, "surface_cell": {"a": 6.78, "b": 6.78, "gamma": 120.0}}}, "ground_state": {"method": "r²SCAN", "program": "dft", "energy_above_hull_meV_per_atom": 0, "magnetic_order": "none"}, "run_times": {"this_property": ["The learned potential PET-OMat, first guess at the structure, which DFT may not use (9 atoms): 9 s on 4 vCPUs (AMD EPYC).", "The learned potential PET-OMat, screening and relaxations of candidate slabs, 3 runs (at most 112 atoms): from 38 s (1 face) to 2.6 min (10 faces) on 16 vCPUs (Intel Xeon), summing to 4.1 min.", "r²SCAN relaxation in a fixed cell, 3 runs (cell with vacuum, 5 steps): from 18 s (27 atoms, 36 k-points) to 49 s (45 atoms, 25 k-points) on 16 vCPUs (AMD EPYC), summing to 1.8 min.", "r²SCAN single point, 3 runs (cell with vacuum): from 15 s (27 atoms, 64 k-points) to 80 s (45 atoms, 64 k-points) on 16 vCPUs, summing to 2.2 min.", "r²SCAN single point, 3 runs (9 atoms): from 20 s (1,216 k-points) to 78 s (1,728 k-points) on 4 vCPUs (AMD EPYC), summing to 2.9 min.", "Together these used 2.4 vCPU-hours.", "These runs were for 3 cuts of its faces together."]}}